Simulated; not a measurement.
{"material": "AlN with Cr on 8.33% of the cation sites, stress-free", "series": ["AlN with 4 X on cation sites, in a cell of 48 formula units, stress-free: the element X changes", "AlN with n Cr on cation sites, in a cell of 48 formula units, stress-free: the number n changes"], "method": "Plane-wave PAW DFT in our DFT code, with static nuclei, in a neutral periodic cell of 48 formula units, Al44Cr4N48. Structures were searched with the learned potential PET-MAD, which also proposed the steps, and relaxed on r²SCAN+rVV10's forces at the k-point (¼, ¼, ¼). Values in r²SCAN, PBEsol and LDA are each relaxed again in that functional, on its own lattice, and HSE06's are single points on the r²SCAN+rVV10 structures. Energies, gaps and charges are taken on four k-points that include Γ, after a search for lower electronic states, which also tries spin in the main method, and in the others if the gap is narrow. A gap is between the last filled and the first empty level there, a defect's included. The smooth cutoff is centred at 570 eV, or 510 eV in HSE06. The cell's size and c/a are free, and it keeps its hexagonal shape. The cations are in one fixed quasi-random arrangement. The moments of Cr start high and parallel, and there is no Hubbard U. The search for lower states seldom changes that order, though opposed moments can lie lower, and by unlike amounts in different structures. Coordinations are Hoppe's effective ones, with their weighted bond lengths. The dopants' and vacancies' sites aren't searched again in the reversed state, so it can differ in energy. Uniform reversal is a climbing elastic band on which the columns of atoms along c are held in step. The atoms are otherwise free. A barrier is its top over the starting state. That top wasn't tested for a second unstable direction, so a lower way may lie beside it. The polarisation is half the charge that a reversal moves along c, by Berry phases. Those phases, and the images' and the reversed state's energies, are at (¼, ¼, ¼). The steepest slope is the field along c at which the band's own path would run downhill throughout. Nothing is relaxed in a field, so it only estimates the intrinsic coercive field. Real films switch by nuclei and moving walls, at lower fields. The free path holds no atoms, and its barrier depends on the cell's size. It was searched with PET-MAD, on which its way between the saddles rests. The other methods have only the saddle that is highest in the main one.", "known_errors": ["The checks against measurements give mean differences, for r²SCAN+rVV10 unless another method is named. Our marks were set beforehand. A value's is in brackets, and changes between compositions or stresses have to be within 50% of their size, with 80% going the right way.", "The polarisation, against the remanent one of AlScN, AlBN, AlYN, AlGdN, GaScN and ZnMgO films: 7% off on 15 values (mark 10%); the changes are 37% off; 6 of 6 go the right way. This met our marks.", "The steepest slope of a uniform reversal's energy against its polarisation, in stress-free cells, against alloy films' coercive fields: 4.0 times as large on 9 values (mark 50%). This missed our marks. In clamped AlScN it's 6 times. Films switch by nuclei and moving walls.", "That slope's relative changes, against those of coercive fields: the changes are 39% off; 12 of 14 go the right way. This met our marks.", "Barriers have no measured values. Other dopants weren't checked, nor the effects of vacancies.", "VASP's r²SCAN+rVV10 differs by 1% on 6 barriers (of 228 meV per formula unit on average).", "In undoped crystals, on 24 barriers (of 409 meV per formula unit on average), the differences from the RPA are 3% for r²SCAN+rVV10, 4% for r²SCAN, 8% for PBEsol, 4% for LDA and 2% for HSE06.", "The free path is searched twice, the second time harder, and the lower sound one is kept. ", "Our DFT code warns that the Berry phases' mesh is coarse, but 2×2×4 k-points changed 7 polarisations by 0.2% at most.", "Another quasi-random arrangement of the dopants changed 12 uniform barriers by 4% on average, and 19 meV per formula unit at most."], "doubts": ["Some of these results are doubtful; see the notes after them."], "starting_state": {"r²SCAN+rVV10": {"a_A": 3.126, "c_A": 4.953, "c_over_a": 1.585, "mean_u": 0.3844, "least_and_most_buckling_of_a_column_A": [0.52, 0.58], "volume_per_cation_site_A3": 20.95, "by_element": {"Al": {"coordination": 4.0, "bond_A": 1.89, "bader_charge_e": 2.5}, "Cr": {"coordination": 4.0, "bond_A": 1.967, "bader_charge_e": 1.58}, "N": {"coordination": 4.0, "bond_A": 1.895, "bader_charge_e": -2.42}}, "moment_muB": 12.0}, "gap_eV": {"r²SCAN+rVV10": 0.82, "HSE06": 2.24}}, "uniform_reversal": {"by the layered hexagonal structure": {"motion": "Each buckled layer flattens, and buckles the other way.", "barrier_meV_per_formula_unit": {"r²SCAN+rVV10": 160.7, "r²SCAN": 169.5, "PBEsol": 137.1, "LDA": 135.8, "HSE06": 157.4}, "polarisation_uC_per_cm2": {"r²SCAN+rVV10": 130.3, "r²SCAN": 130.2}, "no_polarisation": {"PBEsol": "The gap falls under 0.15 eV on this route.", "LDA": "The gap falls under 0.15 eV on this route."}, "steepest_slope_as_a_field_there_and_back_MV_per_cm": {"r²SCAN+rVV10": [24.2, 23.7], "r²SCAN": [24.3, 24.6]}, "reversed_state's_energy_meV_per_formula_unit": {"r²SCAN+rVV10": -0.1, "r²SCAN": -0.1, "PBEsol": -0.2, "LDA": -0.5}, "r²SCAN+rVV10": {"anions'_mean_travel_against_the_cations_A": 1.145, "effective_charge_of_an_anion_over_that_travel_e": -2.98, "images": {"charge_switched_uC_per_cm2": [0.0, 7.1, 17.0, 29.3, 45.1, 63.8, 87.7, 108.3, 131.7, 151.2, 172.8, 196.4, 215.4, 231.2, 243.8, 253.6, 260.6], "energy_meV_per_formula_unit": [0.0, 10.5, 38.5, 77.4, 117.6, 148.1, 160.6, 154.8, 147.2, 154.0, 160.4, 147.9, 117.5, 77.5, 38.5, 10.4, -0.1], "largest_force_left_eV_per_A": 0.08}}, "top": {"r²SCAN+rVV10": {"a_A": 3.273, "c_A": 4.277, "c_over_a": 1.307, "mean_u": 0.4651, "least_and_most_buckling_of_a_column_A": [0.12, 0.16], "volume_per_cation_site_A3": 19.84, "by_element": {"Al": {"coordination": 4.3, "bond_A": 1.921, "bader_charge_e": 2.52}, "Cr": {"coordination": 4.8, "bond_A": 2.011, "bader_charge_e": 1.6}, "N": {"coordination": 4.3, "bond_A": 1.927, "bader_charge_e": -2.45}}, "moment_muB": 12.0}, "gap_eV": {"r²SCAN+rVV10": 0.92, "HSE06": 2.5}}}}, "lowest_free_path_found": {"search": "PET-MAD relaxed 10 paths, towards 1 reversed state. The one that was kept, by its r²SCAN+rVV10 top, began as the route by the layered hexagonal structure, taken by single columns. It has 22 high summits in PET-MAD, of which r²SCAN+rVV10 refined 4.", "barrier_meV_per_formula_unit": {"r²SCAN+rVV10": 91.8, "r²SCAN": 87.9, "LDA": 86.9, "HSE06": 87.2}, "r²SCAN+rVV10": {"barrier_eV_per_cell": 4.41, "barrier_over_the_lowest_uniform_one": 0.57, "columns_at_the_top": {"under a fifth of the way": 18, "on their way": 1, "over four fifths of the way": 5}}, "top": {"r²SCAN+rVV10": {"a_A": 3.128, "c_A": 5.046, "c_over_a": 1.613, "mean_u": 0.4367, "least_and_most_buckling_of_a_column_A": [-0.62, 0.64], "volume_per_cation_site_A3": 21.38, "by_element": {"Al": {"coordination": 4.0, "bond_A": 1.887, "bader_charge_e": 2.5}, "Cr": {"coordination": 3.7, "bond_A": 1.948, "bader_charge_e": 1.56}, "N": {"coordination": 3.9, "bond_A": 1.891, "bader_charge_e": -2.42}}, "moment_muB": 12.0}, "gap_eV": {"r²SCAN+rVV10": 0.39, "HSE06": 1.97}}}, "changes": {"from": "AlN, stress-free", "the barrier to uniform reversal by the layered hexagonal structure, in meV per formula unit": {"r²SCAN+rVV10": -65.5, "r²SCAN": -65.3, "PBEsol": -57.4, "LDA": -58.3, "HSE06": -66.2, "methods_agree_on_the_sign": "yes"}, "the barrier on the lowest free path found, in meV per formula unit": {"r²SCAN+rVV10": -3.2, "r²SCAN": -3.5, "LDA": -9.1, "HSE06": -4.8, "methods_agree_on_the_sign": "yes among these, but there is no value in PBEsol"}, "the polarisation that reverses by the layered hexagonal structure, in μC/cm²": {"r²SCAN+rVV10": -4.7, "r²SCAN": -4.5, "methods_agree_on_the_sign": "yes among these, but there is no value in PBEsol and LDA"}}, "r²SCAN+rVV10_structure_at_the_top_by_the_layered_hexagonal_structure": {"cell_A": [[9.82, 0.0, 0.0], [0.0, 11.339, 0.0], [0.0, 0.0, 8.554]], "fractional_positions": {"Al": "0.0003 0.0021 0.9780; 0.1663 0.2504 0.9783; 0.9996 0.1681 0.2294; 0.1647 0.4163 0.2311; 0.9968 0.0028 0.4825; 0.1640 0.2500 0.4820; 0.9979 0.1686 0.7309; 0.1667 0.4168 0.7285; 0.0007 0.5005 0.9782; 0.1669 0.7498 0.9770; 0.0029 0.6665 0.2303; 0.1625 0.9159 0.2305; 0.9980 0.5009 0.4821; 0.1627 0.7514 0.4836; 0.9988 0.6669 0.7303; 0.1651 0.9173 0.7291; 0.3328 0.9983 0.9858; 0.4976 0.2479 0.9750; 0.3312 0.1674 0.2309; 0.5004 0.4116 0.2357; 0.5011 0.2436 0.4854; 0.3295 0.1616 0.7289; 0.3350 0.4997 0.9836; 0.4977 0.7505 0.9820; 0.3307 0.6678 0.2331; 0.5030 0.9169 0.2325; 0.5037 0.7491 0.4781; 0.3338 0.6684 0.7267; 0.5005 0.9165 0.7272; 0.6665 0.9994 0.9782; 0.8325 0.2507 0.9816; 0.6656 0.1662 0.2272; 0.8335 0.4165 0.2286; 0.6705 0.0002 0.4824; 0.8315 0.2510 0.4785; 0.6679 0.1647 0.7333; 0.8344 0.4175 0.7319; 0.6650 0.4986 0.9784; 0.8371 0.7525 0.9840; 0.8356 0.9206 0.2293; 0.6705 0.5015 0.4812; 0.8342 0.7518 0.4763; 0.6695 0.6705 0.7365; 0.8343 0.9170 0.7314", "Cr": "0.3332 0.9963 0.4709; 0.5023 0.4137 0.7198; 0.3339 0.5009 0.4746; 0.6697 0.6673 0.2205", "N": "0.0003 0.0035 0.2096; 0.1655 0.2508 0.2107; 0.9981 0.1680 0.4631; 0.1597 0.4153 0.4622; 0.9993 0.0022 0.7155; 0.1656 0.2499 0.7140; 0.9987 0.1689 0.9618; 0.1689 0.4177 0.9618; 0.9997 0.5007 0.2103; 0.1665 0.7499 0.2100; 0.9997 0.6661 0.4636; 0.1549 0.9156 0.4619; 0.0002 0.5002 0.7147; 0.1653 0.7508 0.7151; 0.0000 0.6668 0.9615; 0.1669 0.9171 0.9629; 0.3330 0.9983 0.2176; 0.4979 0.2477 0.2093; 0.3302 0.1707 0.4618; 0.5095 0.4088 0.4686; 0.3322 0.9960 0.7072; 0.4973 0.2379 0.7154; 0.3304 0.1632 0.9627; 0.4986 0.4152 0.9582; 0.3349 0.4991 0.2169; 0.4931 0.7514 0.2126; 0.3305 0.6747 0.4643; 0.5108 0.9141 0.4633; 0.3302 0.5031 0.7046; 0.5025 0.7496 0.7120; 0.3335 0.6650 0.9602; 0.4986 0.9168 0.9615; 0.6674 0.0000 0.2097; 0.8325 0.2503 0.2134; 0.6675 0.1647 0.4612; 0.8341 0.4173 0.4616; 0.6682 0.9994 0.7155; 0.8311 0.2514 0.7118; 0.6670 0.1666 0.9641; 0.8334 0.4168 0.9633; 0.6628 0.4928 0.2103; 0.8434 0.7561 0.2140; 0.6691 0.6666 0.4566; 0.8343 0.9185 0.4625; 0.6742 0.5081 0.7137; 0.8340 0.7519 0.7108; 0.6683 0.6687 0.9683; 0.8342 0.9175 0.9626"}}, "notes_on_the_results": {"doubts": ["In images of the route by the layered hexagonal structure, our DFT code warned of lower_energy_magnetic_state.", "In PBEsol no saddle was found near the free path's top, so it has no value there."]}, "run_times": ["one route's r²SCAN+rVV10 relaxations and elastic bands in our DFT code, with starts and steps from PET-MAD (96 atoms): 8,476 s on 4 vCPUs (AMD EPYC).", "a search for paths with PET-MAD, and its r²SCAN+rVV10 saddles in our DFT code (96 atoms): 3,623 s on 8 vCPUs (AMD EPYC).", "a search for paths with PET-MAD, and its r²SCAN+rVV10 saddles in our DFT code (96 atoms): 4,362 s on 16 vCPUs (AMD EPYC).", "r²SCAN+rVV10 single points in our DFT code, with a search for lower electronic states and Bader charges (96 atoms): 1,014 s on 8 vCPUs (AMD EPYC).", "the phases, bands and saddle relaxed again in r²SCAN, in our DFT code, with steps from PET-MAD (96 atoms): 1,916 s on 4 vCPUs (AMD EPYC).", "r²SCAN single points in our DFT code, with a search for lower electronic states (96 atoms): 795 s on 8 vCPUs (AMD EPYC).", "the phases, bands and saddle relaxed again in PBEsol, in our DFT code, with steps from PET-MAD (96 atoms): 4,686 s on 4 vCPUs (AMD EPYC).", "PBEsol single points in our DFT code, with a search for lower electronic states (96 atoms): 248 s on 8 vCPUs (AMD EPYC).", "the phases, bands and saddle relaxed again in LDA, in our DFT code, with steps from PET-MAD (96 atoms): 2,973 s on 4 vCPUs (AMD EPYC).", "LDA single points in our DFT code, with a search for lower electronic states (96 atoms): 285 s on 8 vCPUs (AMD EPYC).", "HSE06 single points in our DFT code, with a search for lower electronic states (96 atoms): 117 s on one H100.", "r²SCAN+rVV10 single points in our DFT code, with a search for lower electronic states and Berry phases (96 atoms): 2,004 s on 8 vCPUs (AMD EPYC).", "r²SCAN single points in our DFT code, with a search for lower electronic states and Berry phases (96 atoms): 1,985 s on 8 vCPUs (AMD EPYC).", "PBEsol single points in our DFT code, with a search for lower electronic states and Berry phases (96 atoms): 796 s on 8 vCPUs (AMD EPYC).", "LDA single points in our DFT code, with a search for lower electronic states and Berry phases (96 atoms): 568 s on 8 vCPUs (AMD EPYC)."]}